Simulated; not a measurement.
{"formula": "C7H5Cl2NS", "space_group": "P2_1/c", "property": "effective masses", "method": {"name": "r²SCAN+rVV10 without spin–orbit coupling or phonons, as the bare bands' conductivity masses, averaged over each edge's carriers at 300 K", "program": "The DFT code and BoltzTraP2 26.3.1"}, "notes": ["A carrier's mass is the harmonic mean over directions.", "The distance to the next band is the least at one k-point, among the states within 0.1 eV of the edge.", "Coordinates of k are in the reciprocal axes of the conventional cell.", "The remaining notes are on the crystal's structure and ground state.", "In a crystal of molecules, the gap in r²SCAN+rVV10 was typically 35 to 45% narrower than by G₀W₀ in our tests."], "structure": {"cell": {"a": 7.416, "b": 15.575, "c": 7.862, "beta": 115.65}, "sites": [["C", "4e", 0.0066, 0.0437, 0.2834], ["C", "4e", 0.0473, 0.0397, 0.7809], ["C", "4e", 0.0979, 0.6125, 0.3277], ["C", "4e", 0.2103, 0.0559, 0.9549], ["C", "4e", 0.2539, 0.5987, 0.5045], ["C", "4e", 0.3086, 0.5151, 0.5654], ["C", "4e", 0.3134, 0.1975, 0.9144], ["H", "4e", 0.0546, 0.6773, 0.2765], ["H", "4e", 0.1324, 0.0545, 0.4188], ["H", "4e", 0.29, 0.1744, 0.7753], ["H", "4e", 0.3147, 0.1541, 0.159], ["H", "4e", 0.3328, 0.6517, 0.5954], ["N", "4e", 0.2764, 0.1395, 0.0197], ["S", "4e", 0.3953, 0.2037, 0.4795], ["Cl", "4e", 0.0988, 0.6232, 0.8547], ["Cl", "4e", 0.4965, 0.5036, 0.2157]], "relaxed_in": "r²SCAN+rVV10", "starting_structure": "a measured one from the Crystallography Open Database"}, "values": {"electron_mass_mₑ": 5.6, "electron_masses_by_direction_mₑ": {"at 2° from the normal to the bc plane": 4.1, "along b": 5.5, "at 2° from c": 8.9}, "electron_density_of_states_mass_mₑ": 5.1, "effective_density_of_conduction_states_at_300_K_per_cm3": 2.9e+20, "conduction_bottom_at": "Γ", "distance_to_the_next_conduction_band_eV": 0.0, "hole_mass_mₑ": 6.2, "hole_masses_by_direction_mₑ": {"along b": 4.0, "at 7° from c": 5.4, "at 7° from the normal to the bc plane": 21}, "hole_density_of_states_mass_mₑ": 7.6, "effective_density_of_valence_states_at_300_K_per_cm3": 5.2e+20, "valence_top_at": "near k = (0.34, 0, −0.27)", "distance_to_the_next_valence_band_eV": 0.0}, "ground_state": {"method": "r²SCAN+rVV10", "program": "dft", "energy_above_hull_meV_per_atom": 305, "magnetic_order": "none"}, "notes_on_the_results": {"notes": ["The remaining notes are on the crystal's structure and ground state.", "Its volume ends 6% smaller than in the measured structure from which it began. The calculation leaves out thermal and zero-point expansion."], "on_the_method": {"known_error": "We have no test on crystals of molecules or on bands as narrow as its electrons' and holes', whose masses depend strongly on the functional, and whose real carriers often hop as small polarons."}}, "run_times": {"this_property": ["r²SCAN+rVV10 single point with band energies, 7 runs (64 atoms, 12 k-points): from 12 s (bands at 28 k-points) to 2.8 min (bands at 320 k-points) on 16 vCPUs, summing to 8.4 min.", "BoltzTraP2, band interpolation and Boltzmann transport (64 atoms, 11 bands, 438 irreducible k-points): 13 s on 4 vCPUs (AMD EPYC).", "Together these used 2.3 vCPU-hours."]}}